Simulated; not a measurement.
{"formula": "Ca2MgRuO6", "space_group": "C2/m", "property": "magnetic ordering temperature, exchange couplings and magnons", "method": {"name": "r²SCAN linear response, with a classical Monte Carlo", "program": "The DFT code and UppASD 6.0.2"}, "notes": ["These values belong to the calculated collinear order, which may well not be the real one, and another order would have others.", "The spins are turned slightly, with all the electrons free to relax, and the energy is mapped on E = −Σ J e·e over pairs of unit vectors, so a positive J favours parallel spins.", "The Curie–Weiss temperature is much rougher than an ordering temperature, and can have the wrong sign where couplings compete.", "A coupling's neighbours are the number of such pairs that an atom of its first site has, on average.", "The remaining notes are on the crystal's structure and ground state.", "Without a U, r²SCAN can turn an insulating oxide or halide with moments into a metal.", "r²SCAN can give a metal moments that are too large, or that the real one lacks, and can choose the wrong order."], "caution": "Some of these results are doubtful; see the notes after them.", "structure": {"cell": {"a": 9.355, "b": 5.443, "c": 5.477, "beta": 125.27}, "sites": [["Ca", "4i", 0.2494, 0, 0.7339], ["Mg", "2a", 0, 0, 0], ["Ru", "2d", 0, 0.5, 0.5], ["O", "4i", 0.2604, 0, 0.1675], ["O", "8j", 0.0511, 0.2552, 0.3108]], "relaxed_in": "r²SCAN", "starting_structure": "a calculated one from the Alexandria database"}, "values": {"curie_temperature_K": 173, "mean_field_temperature_K": 252, "curie_weiss_temperature_K": 252, "model_keeps_the_order": true, "magnon_bandwidth_meV": 113, "spin_wave_stiffness_meV_Å2": 168, "exchange_stiffness_pJ_per_m": 1.2, "mean_spins_with_what_they_induce_μB": {"Ru": 2.0}, "chief_couplings": [{"pair": "Ru–Ru", "distance_Å": 5.41, "neighbours": 4, "J_meV": 7.0}, {"pair": "Ru–Ru", "distance_Å": 5.45, "neighbours": 6, "J_meV": 7.8}, {"pair": "Ru–Ru", "distance_Å": 5.48, "neighbours": 2, "J_meV": 2.9}, {"pair": "Ru–Ru", "distance_Å": 7.64, "neighbours": 2, "J_meV": -0.7}, {"pair": "Ru–Ru", "distance_Å": 7.72, "neighbours": 4, "J_meV": -1.5}, {"pair": "Ru–Ru", "distance_Å": 10.89, "neighbours": 2, "J_meV": -1.9}, {"pair": "Ru–Ru", "distance_Å": 10.89, "neighbours": 4, "J_meV": 0.0}]}, "ground_state": {"method": "r²SCAN", "program": "dft", "energy_above_hull_meV_per_atom": 19, "magnetic_order": "ferromagnetic"}, "notes_on_the_results": {"notes": ["An oxide or a halide without a gap is often a false metal, whose couplings can be far from the real crystal's.", "In this calculation it is a metal.", "All of one atom's couplings add up to: Ru +65.1 meV. The model fades them out between 12 and 24 Å, and each sum is of the faded ones, though the chief couplings are given whole.", "In the model this order is stable against every small turn, so no spiral, canting or other order lies lower.", "The magnons are from linear spin-wave theory without anisotropy. Their stiffness is the geometric mean of three principal values that run from 120 to 290 meV Å². The higher magnons would be broadened by the electrons' spin flips.", "The response is on a k-mesh of 729 points, with a smearing of 0.1 eV.", "A metal's distant couplings converge slowly. In our test on 142 metals of up to 16 atoms, by the force theorem, a k-mesh 1.5 times as fine, with the couplings faded out by 36 Å, changed the mean-field temperature by a median 1%. It changed those stiffnesses and magnon speeds that we would give as values by a median 3%, and one in ten by over 14%, and it reversed the order's stability against small turns in 9 of the metals.", "The remaining notes are on the crystal's structure and ground state.", "The crystal lies 19 meV per atom above another structure of this formula, one from Alexandria in space group P2_1/c.", "The ground state leaves out spin–orbit coupling, which is strong on Ru, and can change or remove the moments, and with them the order and any gap."]}, "run_times": {"this_property": ["r²SCAN single point (10 atoms, 5×5×5 k-mesh, spin-polarised, light settings): 11 s on 4 vCPUs (AMD EPYC).", "r²SCAN single point with exchange couplings (10 atoms, 9×9×9 k-mesh, spin-polarised): 11 min on 8 vCPUs (Intel Xeon).", "UppASD, classical Heisenberg Monte Carlo temperature scan with the model's ground state and spin waves (1 spin and 265 couplings per cell, supercells of some thousands of spins): 3.3 min on 2 vCPUs (AMD EPYC).", "Together these used 96 vCPU-minutes."]}}